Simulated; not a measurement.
{"formula": "CaCrMnC2", "space_group": "I-4m2", "property": "magnetocrystalline anisotropy and orbital moments", "method": {"name": "r²SCAN with spin–orbit coupling, in the projected form, by second variation, summed by tetrahedra", "program": "dft", "known_error": "On 20 ferromagnetic metals in our tests, given their measured structures and orders, it had the measured easy direction for 16 and the anisotropy constant within a factor of two for 10, but another order can reverse its sign. r²SCAN has no unique form for spins that can tilt. On 60 random magnets with small cells, in the DFT code but with smearing, older PAW data and coarser k-meshes, the spin–orbit part in its multicollinear form, which we trust less, differed from the projected form's by a median of 21%, and had the other sign for 6. In the projected form, second variation came within 10% of self-consistent runs for 56 of the 58 of those that had both."}, "notes": ["The anisotropy is for 0 K, and includes the dipolar energy. We haven't tested the orbital moments against measurements.", "The remaining notes are on the crystal's structure and ground state.", "r²SCAN puts the magnetic metals Cr, Fe and Co too low in energy beside many of their compounds, so one that has been made can seem unstable, most of all where that element is among its competing phases.", "r²SCAN can give a metal moments that are too large, or that the real one lacks, and can choose the wrong order."], "caution": "The crystal's structure or ground state is in some doubt; see the notes after the results.", "values": {"anisotropy_constant_MJ_per_m3": 1.08, "anisotropy_energy_meV_per_magnetic_atom": 0.22, "easy_axis": "c", "direction_is_clear_of_the_k_point_error": true, "orbital_moments_μB": {"spins along c": {"Cr": 0.014, "Mn": 0.018}, "spins along a": {"Cr": -0.012, "Mn": 0.006}}}, "structure": {"cell": {"a": 3.542, "c": 10.335}, "sites": [["Ca", "2a", 0, 0, 0], ["Cr", "2c", 0, 0.5, 0.25], ["Mn", "2d", 0, 0.5, 0.75], ["C", "4e", 0, 0, 0.3354]], "relaxed_in": "r²SCAN", "starting_structure": "a calculated one from the Alexandria database"}, "ground_state": {"method": "r²SCAN", "program": "dft", "energy_above_hull_meV_per_atom": 106, "magnetic_order": "antiferromagnetic", "kind_of_order_is_decided_in_this_method": false}, "notes_on_the_results": {"notes": ["In the calculated order, spins are parallel out to 5.01 Å, and opposed in all of the Cr–Mn pairs at 5.17 Å and in none at 5.60 Å. The real crystal's pattern can be another.", "Spin–orbit coupling is added to the collinear state by second variation. In r²SCAN the spin moments within atomic spheres are Cr ±1.31, Mn ±2.15, C ±0.14 μB. The magnetic atoms are taken to be those of Cr and Mn.", "The easy axis is c. Spins at right angles to it, along a, cost 0.219 meV per magnetic atom more, so K = 1.08 MJ/m³, to within about 0.01 from the k-points and how they are summed.", "In meV per magnetic atom, the energy along a less that along c is made of +0.296 from spin–orbit coupling in second variation with smearing, +0.002 from removing the smearing and −0.078 from the dipolar fields between the atoms (without a sample's shape). Half the change in each element's spin–orbit energy is Ca +0.003, Cr +0.083, Mn +0.206, C +0.002. That splits what two elements cause together equally between them, and would add up to the first part if second order were exact.", "Orbital moments are means over a site's atoms, projected on orthogonalised (Löwdin) atomic orbitals, in second variation, and positive where parallel to the atom's spin.", "The dipolar part is summed over the spin density of the run without spin–orbit coupling. It leaves out each atom's field on itself, taking an atom to be all the points that lie nearest to it. With touching spheres as the atoms, it would be −0.071 meV per magnetic atom, in place of −0.078.", "In its projected form, r²SCAN sees the spin density only along the direction that is being tested, so a tilt of the spins away from that direction has no exchange field.", "The finest k-mesh has 2,304 points. The directions' energies are summed on it by tetrahedra, which have no smearing but converge more slowly with the k-mesh. The density, the spin and orbital moments and the elements' shares have a Gaussian smearing of 0.1 eV. The PAW data and the cutoff, of 528 eV, are the defaults of the DFT code.", "The remaining notes are on the crystal's structure and ground state.", "The magnetic order is undecided, since the lowest states are too close to rank with confidence."]}, "run_times": {"this_property": ["r²SCAN single point (10 atoms, 288 k-points, spin-polarised): 40 s on 4 vCPUs (Intel Xeon).", "NumPy and SciPy, dipolar sum over the spin density: 7 s on 4 vCPUs (Intel Xeon).", "r²SCAN single point with force-theorem magnetic anisotropy, continued from the converged state (10 atoms, 288 k-points, 2,304-point k-mesh for the non-self-consistent bands, spin-polarised): 9.8 min on 4 vCPUs (Intel Xeon).", "Together these used 43 vCPU-minutes."]}}